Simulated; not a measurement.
{"material": "amorphous Hf₀.₈Si₀.₂O₂ on Si₃Ge", "family": "amorphous insulators on silicon, germanium and other cubic channels", "design": {"channel": "Si3Ge", "host": "Hf", "guest": "Si", "share": 0.2, "nitrogen": 0}, "what": "band alignment of amorphous Hf₀.₈Si₀.₂O₂ and Si₃Ge(001), as the mean of 10 stacks", "method": "A stack is periodic, with two abrupt interfaces on Si₃Ge(001), and has no native oxide, interlayer, hydrogen or fixed charge. The insulator has just enough extra anions to take the electrons of the faces' cut bonds. The channel is an unstrained, ordered cell of eight atoms, and not a random alloy. The insulator was melted and quenched between the faces by the learned potential PET-MAD, with every mass set to 25 u, under restraints that keep the channel whole, its back bonds free of anions, the anions apart and the film unpolarised. Then r²SCAN relaxed it for up to about eight steps at one k-point, with the channel's inner planes held, and lined up the two sides by the potentials at their atoms. The insulator's edges are medians over 6 cells of the glass alone, which PET-MAD quenched and r²SCAN relaxed. They are from PBE0 with 1/ε∞ of exact exchange, in one snapshot of PET-MAD's zero-point and 300 K vibrations. The channel's edges are HSE06's at r²SCAN's lattice, with the valence edge raised as spin–orbit coupling raises r²SCAN's. The code is our DFT code, but for the channel's lattice and spin–orbit shift and the glass's ε∞, which are VASP's. The optical permittivity is from r²SCAN in VASP.", "check_against_measurements": {"summary": "This method failed its check, against internal photoemission from one group on 12 channels and photoemission from seven groups on silicon. Between channels, a change in the insulator's conduction edge over the channel's valence edge was 0.68 eV off (root mean square), where 0.5 was allowed and predicting no change gives 0.70. A change of insulator was 0.69 eV off for electrons, against 0.64, and 0.87 for holes, against 0.92. Without silica, both were about twice as far off as predicting no change. Against internal photoemission, the conduction edges of insulators other than silica lay 0.5 eV too low on silicon, on average, and 0.5 eV too high on germanium. Barriers for holes were 0.7 eV too high on average, and Al₂O₃'s and HfO₂'s on silicon 0.9 to 2.3 eV too high. Nine of the alloy channels weren't compared, SiGe among them. The channel's gap, which the barrier for electrons subtracts, is unchecked, as are the density, the permittivity and the bonds.", "properties": {}}, "caveats": ["The potential feels no long-range field, and it sets where the ions near the interface end up, and so the interface's dipole. Melting eight pairs again in r²SCAN moved their mean barriers by up to 0.7 eV, and the standard errors leave that out.", "A stack has a gap if r²SCAN gives it over 0.3 eV at its one k-point. The others are averaged in, and the mean is unsound if they are the majority.", "By our own rule, a cell is partly crystallised if its cations' strongest Bragg peak is over half a perfect crystal's. Glassy ones have 0.15 to 0.4 of it, and some lie between.", "The hybrid's gaps of these glasses can miss those of real films by about 2 eV either way. Silica's is 9.9 eV against a measured 8.9 (Afanas'ev and Stesmans, 2000)."], "against_photoemission": "This very pair wasn't compared. In the check's Hf₀.₇Si₀.₃O₂ on Si, the insulator's conduction edge over the channel's valence edge is 0.37 eV below the median of 2 series of measurements (whose values span 0.5 eV), and the barrier for holes is 1.20 eV above the median of 2 series of measurements (whose values span 0.6 eV). In the check's Hf₀.₉Si₀.₁O₂ on Si, the insulator's conduction edge over the channel's valence edge is 0.25 eV below one group's measured value, and the barrier for holes is 0.63 eV above one group's measured value. This design may miss by another amount.", "percent_of_stacks_with_a_gap": 100.0, "channel_gap_ev": 0.915, "values": {"electron_barrier_ev": 2.032, "hole_barrier_ev": 3.651, "insulator_gap_ev": 6.599, "density_g_cm3": 7.285, "optical_permittivity": 3.51}, "standard_errors_of_sampling": {"electron_barrier_ev": 0.096, "hole_barrier_ev": 0.093, "insulator_gap_ev": 0.103, "density_g_cm3": 0.145, "optical_permittivity": 0.075}, "standard_deviation_between_stacks_ev": 0.192, "with_the_glass_edges_from": {"r2scan": {"electron_barrier_ev": 1.257, "hole_barrier_ev": 2.495}, "hse06": {"electron_barrier_ev": 1.656, "hole_barrier_ev": 3.213}, "dielectric_dependent_pbe0_at_rest": {"electron_barrier_ev": 2.126, "hole_barrier_ev": 3.876}}, "partly_crystallised_but_counted_with_the_rest": {"stacks": "0 of 10", "cells_of_the_glass": "0 of 6"}, "definitions": "The barrier for holes is the channel's valence edge less the insulator's, and that for electrons is the insulator's conduction edge less the channel's. By our own rule, the glass's valence edge passes over one filled level for every 20 anions, which in oxides usually puts it 0.2 to 0.7 eV under the highest, and with nitrogen can put it further. Its conduction edge passes over up to as many empty levels that are spread over fewer than ten atoms.", "run_times": ["r²SCAN and HSE06 on the channel's crystal in our DFT code (8 atoms): 120 s on 16 vCPUs (Intel Xeon).", "melt, quench and vibrations of the glass with PET-MAD, 6 runs (105 atoms): 2,193 to 2,435 s each on 4 vCPUs (AMD EPYC).", "r²SCAN relaxation of the glass in our DFT code, 6 runs (105 atoms): 224 to 977 s each on 16 vCPUs (AMD EPYC, Intel Xeon).", "levels of the glass in our DFT code, once with HSE06 and twice with dielectric-dependent PBE0, 6 runs (105 atoms): 405 to 776 s each on 16 vCPUs (AMD EPYC, Intel Xeon).", "melt and quench of the insulator on the channel with PET-MAD, 10 runs (224 atoms): 981 to 1,830 s each on 16 vCPUs (AMD EPYC).", "r²SCAN relaxation of the stack in our DFT code, 10 runs (224 atoms): 171 to 365 s each on 16 vCPUs (AMD EPYC, Intel Xeon)."]}